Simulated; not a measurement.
{"formula": "CsInSnCl6", "space_group": "P312", "property": "relaxed structure and formation energy", "method": {"name": "r²SCAN+rVV10", "program": "dft"}, "notes": ["A learned potential took the relaxation's first steps, and DFT finished it. No distortion of lower symmetry was looked for, except any that an order of spins or orbitals brings, so the crystal may be unstable against one.", "The values with spin–orbit coupling rest on a further run, with no atom moved. All the others leave it out.", "The hull is built from a list of measured and predicted phases of these elements, in the same method. Most of those were relaxed by a learned potential and then loosely by DFT, which in a few left the potential's cell as it was.", "The formation energy is relative to bcc Cs, fcc In, grey Sn and Cl₂ molecules.", "Our list of phases has no other structure of this formula, so none was compared.", "The gap of a halide in r²SCAN+rVV10 is typically 25 to 35% too narrow, by our tests."], "values": {"formation_energy_eV_per_atom": -1.563, "energy_above_hull_meV_per_atom": 67, "cohesive_energy_eV_per_atom": 3.2, "band_gap_eV": 3.12, "gap_is_direct": false, "least_direct_gap_eV": 3.35, "density_g_per_cm3": 3.01, "volume_Å3_per_atom": 35.44, "magnetic_order": "none", "formation_energy_with_spin_orbit_eV_per_atom": -1.558, "band_gap_with_spin_orbit_eV": 3.12, "least_direct_gap_with_spin_orbit_eV": 3.35, "dimensions_of_bonding": 3, "is_polar": false, "nearest_neighbours_Å": {"In–Cl": 2.53, "Sn–Cl": 2.84, "Cs–Cl": 3.43}, "neighbours": {"Cs": "6 Cl at 3.43 Å [CsCl₆ octahedron, angles 83 to 102°]", "In": "6 Cl at 2.53 Å [InCl₆ octahedron, angles 87 to 95°]", "Sn": "6 Cl at 2.84 Å [SnCl₆ octahedron, angles 76 to 95°]", "Cl": "1 In at 2.53 Å, 1 Sn at 2.84 Å (In–Cl–Sn 98°) and 1 Cs at 3.43 Å"}, "lowest_mixture_of_other_formulas": [{"formula": "Cs3In2Cl9", "space_group": "R-3c", "share_of_atoms": 0.518, "formation_energy_eV_per_atom": -1.942, "structure_is_from": "the Materials Project"}, {"formula": "SnCl2", "space_group": "Pnma", "share_of_atoms": 0.333, "formation_energy_eV_per_atom": -1.218, "structure_is_from": "the Materials Project"}, {"formula": "InCl3", "space_group": "C2/m", "share_of_atoms": 0.148, "formation_energy_eV_per_atom": -1.461, "structure_is_by_analogy": true}], "energy_above_that_mixture_meV_per_atom": 67}, "structure": {"cell": {"a": 7.057, "c": 7.396}, "sites": [["Cs", "1a", 0, 0, 0], ["In", "1d", "1/3", "2/3", 0.5], ["Sn", "1f", "2/3", "1/3", 0.5], ["Cl", "6l", 0.033, 0.3869, 0.299]], "relaxed_in": "r²SCAN+rVV10", "before_relaxation": {"source": "a calculated one from the Alexandria database", "space_group": "P312", "cell": {"a": 7.198, "c": 7.551}, "sites": [["Cs", "1a", 0, 0, 0], ["In", "1d", "1/3", "2/3", 0.5], ["Sn", "1f", "2/3", "1/3", 0.5], ["Cl", "6l", 0.0323, 0.3906, 0.3016]]}}, "notes_on_the_results": {"notes": ["Through its 6 Cl, In shares edges with 3 Sn. Through its 6 Cl, Sn shares edges with 3 In. That count leaves out Cs.", "No moments survive from a start with parallel spins.", "The band gap is indirect, from a point near k = (0.67, −0.33, 0.39) to Γ. The least direct gap lies at a point near k = (0.08, 0.08, 0). Here k is in the reciprocal axes of the conventional cell."], "on_the_method": {"known_error": "On compounds with a large volume per atom in our tests, it missed measured formation enthalpies by 0.06 eV per atom and volumes by 1.7% on average. Its competing phases and elements may have used any of our builds. Put on one zero, their energies agreed within 0.13 meV per atom in nine of ten, but about one magnetic run in fifty ended in another state."}}, "run_times": {"relaxation_and_ground_state": ["The learned potential PET-MAD, first guess at the structure, which DFT may not use (9 atoms): 11 s on 4 vCPUs (Intel Xeon).", "r²SCAN+rVV10 single point, 2 runs (9 atoms): 12 s (3×3×3 k-mesh) and 20 s (48 k-points, spin-polarised) on 4 vCPUs (Intel Xeon).", "r²SCAN+rVV10 relaxation (9 atoms, 48 k-points, 7 steps): 28 s on 4 vCPUs (Intel Xeon).", "r²SCAN+rVV10 relaxation (9 atoms, 150 k-points, 2 steps): 7 s on 16 vCPUs (AMD EPYC).", "r²SCAN+rVV10 single point with band energies, 3 runs (9 atoms, 48 k-points): from 28 s (bands at 21 k-points) to 33 s (bands at 34 k-points) on 4 vCPUs (Intel Xeon), summing to 90 s.", "r²SCAN+rVV10+SOC single point with band energies (9 atoms, 3×3×3 k-mesh, bands at 12 k-points): 7 s on 16 vCPUs (AMD EPYC).", "Together these used 14 vCPU-minutes."]}}